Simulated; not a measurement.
{"formula": "KHF2", "space_group": "I4/mcm", "property": "point defect", "of": {"defect": "F vacancy"}, "method": {"name": "r²SCAN supercell at one k-point, searched from several starting structures in PBEsol, corrected for its size, and set against HSE06's band edges", "program": "VASP 6.6.1, with our DFT code for the band edges and the permittivity, and pydefect 0.10.1 for the correction", "known_error": "Seven anion vacancies' levels were 0.6 eV from measured ones on average; formation energies were 0.5 eV off for Schottky and Frenkel pairs, nearly all in halides, and a like calculation of neutral oxygen vacancies was 0.8 eV off."}, "notes": ["Charges from +1 to −1 were calculated, in a supercell of 64 atoms whose images lie 10.4 Å apart. There, at one mean-value k-point, away from Γ, VASP relaxed five defect structures with PBEsol, and then, with r²SCAN, the best at each charge that the defect held. A relaxation stops, often at its first step in the second functional, once it is predicted to gain under 4 meV more in the first or 8 meV in the second, and that gain is counted. One that runs out of steps may have up to 50 meV left. The size correction (after Kumagai and Oba) uses a static permittivity of 4.5 to 6.9 by axis.", "The remaining notes are on the crystal's structure and ground state.", "The gap of a halide in r²SCAN is typically 25 to 35% too narrow, by our tests."], "caution": "Some of these results are doubtful; see the notes after them.", "structure": {"cell": {"a": 5.615, "c": 6.731}, "sites": [["K", "4a", 0, 0, 0.25], ["H", "4d", 0, 0.5, 0], ["F", "8h", 0.1434, 0.6434, 0]], "relaxed_in": "r²SCAN", "starting_structure": "a measured one from the Crystallography Open Database"}, "values": {"host_band_gap_eV": 9.4, "stable_charges": [1, -1], "transition_levels": [{"charges": "+1/-1", "above_valence_band_eV": 6.77, "below_conduction_band_eV": 2.62}], "formation_energy_with_fermi_level_at_valence_band_top_eV": {"+1": -3.99, "0": 3.4, "-1": 9.56}, "formation_energy_with_fermi_level_in_mid_gap_eV": 0.71, "growth_for_these_energies": {"favours_the_defect": "most", "chemical_potentials_from_elements_at_0_K_eV": {"F": -3.14}, "in_equilibrium_with": ["H₂ gas at 1000 K and 1 bar", "solid KF from the Materials Project"]}, "opposite_growth": {"chemical_potentials_from_elements_at_0_K_eV": {"F": -1.09}, "in_equilibrium_with": ["F₂ gas at 1000 K and 1 bar"], "adds_to_formation_energy_eV": 2.05}}, "ground_state": {"method": "r²SCAN", "program": "our DFT code", "energy_above_hull_meV_per_atom": 0, "magnetic_order": "none"}, "notes_on_the_results": {"notes": ["Aligned by the mean electrostatic potential, HSE06's valence-band top lies 1.09 eV below r²SCAN's, and its conduction-band bottom 0.31 eV above r²SCAN's, whose gap is 7.99 eV with the supercell's settings. Unless it is said below, a deep level stays put while those edges move, so its depth changes by that edge's shift.", "The level (+1/−1) takes more than one electron at once (negative U), and there the charge 0 lies 0.61 eV higher.", "At a charge of +1, one H atom nearby moves 1.2 Å away from the site, and then has 1 F at 1.00 Å. At a charge of −1, one H atom nearby moves 1.5 Å, into the empty site, and then has 1 H at 2.56 Å, 4 K at 2.59 Å and 3 F at 2.85 to 3.02 Å.", "F₂ and H₂ are taken as no richer than at 1000 K and 1 bar, and all else is at 0 K. With the Fermi level less than 3.99 eV above the valence-band top its energy is below zero, so it would form until it had pushed the Fermi level back.", "At a charge of −1 it has in effect become H on F's site beside a vacancy of H. No barrier to that change was calculated, so a plain vacancy may persist, with other levels. Only the nearest neighbours are listed, so longer bonds may be left out. HSE06 often makes so wide a gap too narrow, by a few tenths of an eV or, in the widest, by over 2 eV, so levels may lie further from one edge or both than is given, and one just inside the true gap may be missed. The edges' error also passes into the formation energies of charged states, and of those with a shallow or localised carrier."]}, "run_times": {"this_property": ["Our DFT code, r²SCAN single point (8 atoms, 5×5×5 k-mesh): 5 s on 4 vCPUs (AMD EPYC).", "Our DFT code, HSE06 single point with band energies, 2 runs (8 atoms, 75 k-points): 11 s (bands at 1 k-point) and 13 s (bands at 2 k-points) on 16 vCPUs (AMD EPYC).", "Our DFT code, r²SCAN single point with band energies (8 atoms, 6×6×6 k-mesh, bands at 4 k-points): 6 s on 4 vCPUs (AMD EPYC).", "Our DFT code, r²SCAN DFPT Γ-point phonons, permittivity and Born charges with their ground state (8 atoms, 5×5×5 k-mesh, further k-points of its own for the field's response): 14 s on 16 vCPUs (AMD EPYC).", "pydefect, finite-size charge corrections, 4 runs: 2 to 3 s each on 4 vCPUs (AMD EPYC), summing to 9 s.", "Its runs, timed or not, include those on the perfect crystal, and any on an element, but not those behind its hull of competing phases."]}}